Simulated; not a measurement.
{"formula": "Fr2Np(AsO4)2", "space_group": "I4_1/amd", "property": "relaxed structure and formation energy", "method": {"name": "r²SCAN+U (U = 1 eV on Np)", "program": "dft", "known_error": "On 18 oxides and halides of Np and Pu in our tests, each left out of the fit of its elements' energies, it missed measured formation enthalpies by 0.04 eV per atom on average, but, partly against estimated enthalpies, it put some halides 0.05 to 0.27 too low."}, "notes": ["DFT took every step of the relaxation. No distortion of lower symmetry was looked for, except any that an order of spins or orbitals brings, so the crystal may be unstable against one.", "The values with spin–orbit coupling rest on a further run, with no atom moved and the spins started along c. All the others leave it out.", "The hull is built from a list of measured and predicted phases of these elements, in the same method. Most of those were relaxed by a learned potential and then loosely by DFT, which in a few left the potential's cell as it was.", "The energies of the metals with a U, and of O₂, F₂ and Cl₂, each have a shift that is fitted to measured formation enthalpies.", "A label such as O1 counts that element's sites, in the structure's order.", "Our list of phases has no other structure of this formula, so none was compared.", "Nearly all the compounds of Fr from which the hull is built are copies of like elements' compounds, so a missing competing phase is likelier than usual.", "The moments on neptunium are the spins alone, without the orbital moment, which opposes the spin and is usually as large or larger. The real moments on neptunium, and their order, may be quite different, or they may vanish.", "Francium and neptunium have no stable isotopes, so this crystal is radioactive.", "The formation energy isn't corrected for spin–orbit coupling.", "In our tests on NpO₂ and PuO₂, the gap in r²SCAN+U was 0.9 to 1.4 eV too narrow (against the measured gaps in McCleskey et al., J. Appl. Phys. 113, 013515, 2013).", "r²SCAN+U can choose the wrong magnetic order, or give one to a crystal that really has none."], "caution": "Some of these results are doubtful; see the notes after them.", "structure": {"origin_choice": 2, "cell": {"a": 7.372, "c": 18.278}, "sites": [["Fr", "8c", 0, 0, 0], ["Np", "4b", 0, 0.25, 0.375], ["As", "8e", 0, 0.25, 0.2015], ["O", "16h", 0, 0.0646, 0.6028], ["O", "16h", 0, 0.0754, 0.2616]], "relaxed_in": "r²SCAN+U (U = 1 eV on Np)", "before_relaxation": {"source": "a guess, made by putting other elements into another crystal's structure, with its cell estimated from like compounds, by learned potentials and a fit to DFT's volumes", "space_group": "I4_1/amd", "origin_choice": 2, "cell": {"a": 7.351, "c": 18.625}, "sites": [["Fr", "8c", 0, 0, 0], ["Np", "4b", 0, 0.25, 0.375], ["As", "8e", 0, 0.25, 0.2009], ["O", "16h", 0, 0.0637, 0.6046], ["O", "16h", 0, 0.072, 0.2603]]}}, "values": {"formation_energy_eV_per_atom": -2.165, "energy_above_hull_meV_per_atom": 0, "band_gap_eV": 1.97, "gap_is_direct": true, "least_direct_gap_eV": 1.97, "density_g_per_cm3": 6.43, "volume_Å3_per_atom": 19.1, "magnetic_order": "ferromagnetic", "kind_of_order_is_decided_in_this_method": false, "net_moment_μB_per_formula_unit": 3.0, "band_gap_with_spin_orbit_eV": 1.95, "dimensions_of_bonding": 3, "is_polar": false, "nearest_neighbours_Å": {"As–O": 1.69, "Np–O": 2.35, "Fr–O": 3.03}, "neighbours": {"Fr": "8 O (4 at 3.03 and 4 at 3.54 Å) [4 more O at 4.16 Å]", "Np": "8 O (4 at 2.35 and 4 at 2.44 Å)", "As": "4 O at 1.69 Å [AsO₄ tetrahedron, angles 99 to 112°]", "O1": "1 As at 1.69 Å, 1 Np at 2.35 Å and 2 Fr at 3.54 Å", "O2": "1 As at 1.69 Å, 1 Np at 2.44 Å and 2 Fr at 3.03 Å"}, "shortest_distances_of_other_pairs_Å": {"Fr–Fr": 3.69}, "lowest_mixture_of_other_formulas": [{"formula": "FrAsO3", "space_group": "Pbcm", "share_of_atoms": 0.769, "formation_energy_eV_per_atom": -1.69, "structure_is_by_analogy": true}, {"formula": "NpO2", "space_group": "Fm-3m", "share_of_atoms": 0.231, "formation_energy_eV_per_atom": -3.662, "structure_is_from": "the Materials Project"}], "energy_above_that_mixture_meV_per_atom": -20}, "notes_on_the_results": {"notes": ["The lowest orders that were compared lie within 1 meV per magnetic atom of each other, so in this method the crystal would order only below about 10 K, if at all, unless other pairs of spins couple more strongly.", "Through its 8 O, Np shares edges with 2 As, and corners with 4 As. Through its 4 O, As shares an edge with 1 Np, and corners with 2 Np. That count leaves out Fr.", "The formation energy is relative to bcc Fr (a calculated form, as the solid has never been made), Np's fitted energy, black As (not its usual form) and O₂'s fitted energy.", "The relaxed crystal is itself among the listed phases, one built by analogy with a form of Cs₂ThAs₂O₈.", "The magnetic order is undecided, since the lowest states are too close to rank with confidence.", "An order of the f orbitals strains the crystal by up to 0.3%, which is averaged out in the structure that is given.", "Occupations of the f shells' natural orbitals, out of 1 for each spin, with U = 1 eV on Np: Np, majority 1.00 × 2, 0.99, 0.10, 0.09, 0.08, 0.05 and minority 0.07 × 2, 0.05 × 2, 0.04, 0.03, 0.02. These 5f orbitals are found without spin–orbit coupling, which would mix them, so the real states are combinations of them.", "The electrons with a U may settle in several states, and this is the lowest that a search found in this cell. The orbitals with a U have less symmetry than the starting structure, and the atoms were free to follow.", "The band gap is direct, at Γ. Both edges of the gap belong to the majority spin."]}, "run_times": {"relaxation_and_ground_state": ["r²SCAN+U single point, 9 runs (26 atoms): from 30 s (9 k-points, spin-polarised, light settings) to 2.1 min (3×3×3 k-mesh, spin-polarised, light settings) on 4 vCPUs (Intel Xeon), summing to 12 min.", "r²SCAN+U single point, 7 runs (spin-polarised, light settings): from 26 s (26 atoms, 32 k-points) to 2.1 min (52 atoms, 32 k-points) on 16 vCPUs (Intel Xeon), summing to 9.2 min.", "r²SCAN+U search for the lowest filling of the orbitals, 3 runs (26 atoms, 9 k-points, spin-polarised, light settings): 30 s to 15 min each on 4 vCPUs (Intel Xeon), summing to 19 min.", "r²SCAN+U relaxation, 6 runs (spin-polarised): from 65 s (26 atoms, 3×3×3 k-mesh, 2 steps) to 12 min (52 atoms, 36 k-points, 2 steps) on 16 vCPUs (Intel Xeon), summing to 24 min.", "r²SCAN+U single point with band energies, 3 runs (26 atoms, spin-polarised): from 25 s (16 k-points, bands at 14 k-points) to 85 s (72 k-points, bands at 31 k-points) on 16 vCPUs, summing to 2.9 min.", "r²SCAN+U+SOC single point with band energies (26 atoms, 16 k-points, bands at 14 k-points): 3.1 min on 16 vCPUs (AMD EPYC).", "Together these used 13 vCPU-hours."]}}